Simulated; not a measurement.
{"formula": "C8H14Br2N2O2", "space_group": "P2_1/c", "property": "effective masses", "method": {"name": "r²SCAN+rVV10 without spin–orbit coupling or phonons, as the bare bands' conductivity masses, averaged over each edge's carriers at 300 K", "program": "The DFT code and BoltzTraP2 26.3.1"}, "notes": ["A carrier's mass is the harmonic mean over directions.", "The distance to the next band is the least at one k-point, among the states within 0.1 eV of the edge.", "A density-of-states mass gives the effective density of states at 300 K, and can lie under the conductivity mass where a band isn't parabolic.", "Coordinates of k are in the reciprocal axes of the conventional cell.", "The remaining notes are on the crystal's structure and ground state.", "In a crystal of molecules, the gap in r²SCAN+rVV10 was typically 35 to 45% narrower than by G₀W₀ in our tests."], "structure": {"cell": {"a": 8.597, "b": 7.414, "c": 9.094, "beta": 107.98}, "sites": [["C", "4e", 0.0103, 0.0669, 0.0659], ["C", "4e", 0.0259, 0.761, 0.4898], ["C", "4e", 0.3168, 0.6834, 0.037], ["C", "4e", 0.4798, 0.656, 0.1588], ["H", "4e", 0.0077, 0.6484, 0.8913], ["H", "4e", 0.0571, 0.197, 0.4465], ["H", "4e", 0.0709, 0.5298, 0.3665], ["H", "4e", 0.1351, 0.0618, 0.1456], ["H", "4e", 0.2174, 0.7585, 0.7068], ["H", "4e", 0.4784, 0.6868, 0.2752], ["H", "4e", 0.475, 0.0201, 0.3491], ["O", "4e", 0.3014, 0.668, 0.8976], ["N", "4e", 0.1922, 0.7158, 0.0915], ["Br", "4e", 0.3549, 0.1864, 0.8822]], "relaxed_in": "r²SCAN+rVV10", "starting_structure": "a measured one from the Crystallography Open Database"}, "values": {"electron_mass_mₑ": 3.4, "electron_masses_by_direction_mₑ": {"along a": 1.6, "along b": 5.0, "normal to the ab plane": 26}, "electron_density_of_states_mass_mₑ": 6.4, "effective_density_of_conduction_states_at_300_K_per_cm3": 4.1e+20, "conduction_bottom_at": "near k = (0.5, 0.33, 0)", "distance_to_the_next_conduction_band_eV": 0.0, "hole_mass_mₑ": 9.5, "hole_masses_by_direction_mₑ": {"at 6° from c": 5.2, "along b": 10, "at 6° from the normal to the bc plane": 37}, "hole_density_of_states_mass_mₑ": 7.6, "effective_density_of_valence_states_at_300_K_per_cm3": 5.2e+20, "valence_top_at": "zone-boundary point k = (0.5, 0, 0)", "distance_to_the_next_valence_band_eV": 0.0}, "ground_state": {"method": "r²SCAN+rVV10", "program": "dft", "energy_above_hull_meV_per_atom": 213, "magnetic_order": "none"}, "notes_on_the_results": {"notes": ["The remaining notes are on the crystal's structure and ground state.", "Its volume ends 7% smaller than in the measured structure from which it began. The calculation leaves out thermal and zero-point expansion."], "on_the_method": {"known_error": "We have no test on crystals of molecules or on bands as narrow as its electrons' and holes', whose masses depend strongly on the functional, and whose real carriers often hop as small polarons."}}, "run_times": {"this_property": ["r²SCAN+rVV10 single point with band energies, 6 runs (56 atoms, 3×3×3 k-mesh): from 4 s (bands at 1 k-point) to 1.8 min (bands at 320 k-points) on 16 vCPUs, summing to 4.0 min.", "BoltzTraP2, band interpolation and Boltzmann transport (56 atoms, 12 bands, 413 irreducible k-points): 4 s on 4 vCPUs (Intel Xeon).", "Together these used 65 vCPU-minutes."]}}